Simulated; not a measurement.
{"material": "amorphous Ge₀.₉Tb₀.₁O₁.₉₅ on GaN", "family": "amorphous insulators on GaN and silicon carbide", "design": {"channel": "GaN", "host": "Ge", "guest": "Tb", "share": 0.1, "nitrogen": 0}, "what": "one cell of amorphous Ge₀.₉Tb₀.₁O₁.₉₅", "formula": "Tb4Ge34O74", "method": "Quenched from the melt with the learned potential PET-MAD, which also gave the vibrations, and relaxed with its cell in r²SCAN (our DFT code). The gap with vibrations is from one snapshot, so its difference from the gap at rest is noisy. A gap is at Γ. It passes over one filled level for every 20 anions, and up to as many empty ones that are spread over fewer than ten atoms. The optical permittivity is from r²SCAN in VASP.", "check_against_measurements": {"summary": "Barriers for holes were compared with 18 photoemission values from three groups, mostly of simple oxides on GaN. A change of insulator within one group's values was 0.63 eV off, against 1.03 eV for predicting no change, but among the metal oxides alone it was hardly better than predicting no change. Barriers for electrons failed the same check (1.6 eV off, no better than no change), and oxynitrides, the interface's own dipole and the other properties are unchecked.", "properties": {"barrier for holes": {"bar": "missed, with an error in a change of 0.63 eV, where 0.5 was allowed and predicting no change gives 1.03", "least_change_taken_as_resolved": "0.65 eV"}}, "failed": {"barrier for electrons": "an error in a change of 1.63 eV, against a bar of 0.50 and 1.60 for predicting no change"}}, "known_limit": "Against 12 measured cases on GaN and SiC, ten of this method's conduction edges were within about 0.8 eV, as often high as low. MgO's was about 3 eV too low, and that of an oxide of Al and Ti 1.5 eV too high. So a change in the barrier for electrons between insulators was no better than predicting none. Where our DFT code holds a lanthanide's 4f shell in the core, it uses pslibrary's PAW files with an added f projector. That projector was set by agreement with VASP, so a repeat in VASP isn't wholly independent.", "caveats": ["The learned potential treated Tb as Y. DFT has Tb with its 4f shell in the core, so the edges leave out any 4f levels.", "By our own rule, a cell is partly crystallised if its cations' strongest Bragg peak is over half a perfect crystal's. Glassy ones have 0.15 to 0.4 of it, and some lie between.", "The hybrid's gaps of these glasses can miss those of real films by about 2 eV either way. Silica's is 9.9 eV against a measured 8.9 (Afanas'ev and Stesmans, 2000), and MgO's barriers on GaN are 2.3 eV for holes and 0.1 for electrons, against a measured 1.2 and 2.8 (Supardan and colleagues, 2019)."], "quench_ps": 14.4, "partly_crystallised": false, "density_g_cm3": 3.726, "optical_permittivity_zz": 2.555, "gap_ev": {"r2scan": 3.477, "hse06": 4.642, "dielectric_dependent_pbe0": 6.851, "dielectric_dependent_pbe0_with_vibrations": 6.483}, "cations": {"Ge": {"anions_around": 4.059, "median_bond_angstrom": 1.75}, "Tb": {"anions_around": 5.75, "median_bond_angstrom": 2.283}}, "largest_force_left_ev_angstrom": 0.029, "structure_from_learned_potential": {"lattice_angstrom": [[12.379, 0.0, 0.0], [0.0, 12.379, 0.0], [0.0, 0.0, 12.379]], "sites_fractional": [["O", 0.8239, 0.5552, 0.5915], ["O", 0.3994, 0.6219, 0.1816], ["O", 0.6118, 0.5945, 0.5035], ["Ge", 0.7318, 0.87, 0.001], ["Ge", 0.1767, 0.9328, 0.0377], ["O", 0.2971, 0.1286, 0.5937], ["O", 0.0386, 0.0771, 0.88], ["Ge", 0.8052, 0.3214, 0.4183], ["Ge", 0.4267, 0.3, 0.847], ["O", 0.1653, 0.7782, 0.529], ["Ge", 0.0365, 0.3489, 0.6948], ["O", 0.8029, 0.5525, 0.166], ["O", 0.0751, 0.6796, 0.9138], ["Ge", 0.0893, 0.8381, 0.4198], ["Ge", 0.7032, 0.8023, 0.3607], ["Ge", 0.9368, 0.5144, 0.5184], ["Tb", 0.8045, 0.3925, 0.0979], ["O", 0.458, 0.9998, 0.6152], ["Ge", 0.4863, 0.8903, 0.0853], ["O", 0.602, 0.1207, 0.9251], ["O", 0.7742, 0.7399, 0.4642], ["O", 0.3027, 0.6329, 0.831], ["Ge", 0.4438, 0.136, 0.6219], ["Ge", 0.782, 0.1604, 0.2116], ["O", 0.1282, 0.2525, 0.6489], ["O", 0.5945, 0.8763, 0.4123], ["O", 0.1599, 0.0073, 0.6993], ["Ge", 0.7242, 0.6522, 0.563], ["O", 0.6793, 0.3716, 0.4546], ["O", 0.4067, 0.2288, 0.9666], ["O", 0.4562, 0.8605, 0.2244], ["O", 0.8972, 0.4289, 0.4144], ["O", 0.4265, 0.2146, 0.7376], ["O", 0.1921, 0.0736, 0.0527], ["O", 0.0804, 0.6615, 0.1444], ["Tb", 0.3391, 0.7248, 0.3064], ["Ge", 0.9948, 0.0024, 0.5078], ["O", 0.2348, 0.171, 0.836], ["O", 0.1329, 0.9759, 0.4616], ["O", 0.4466, 0.5887, 0.6594], ["O", 0.757, 0.214, 0.0874], ["Ge", 0.4777, 0.9267, 0.3525], ["O", 0.5239, 0.1739, 0.1406], ["O", 0.9262, 0.0568, 0.3967], ["O", 0.0022, 0.4802, 0.0271], ["O", 0.0473, 0.8821, 0.0739], ["Tb", 0.2992, 0.9254, 0.5755], ["Ge", 0.4749, 0.649, 0.0718], ["O", 0.0673, 0.4101, 0.8186], ["O", 0.703, 0.7264, 0.6803], ["O", 0.6243, 0.9149, 0.0854], ["O", 0.7977, 0.7701, 0.0804], ["O", 0.883, 0.3146, 0.9509], ["O", 0.018, 0.6668, 0.6895], ["O", 0.3278, 0.794, 0.6784], ["Ge", 0.0116, 0.3652, 0.9407], ["Ge", 0.8579, 0.1745, 0.6428], ["O", 0.8345, 0.2194, 0.5098], ["Ge", 0.5465, 0.3229, 0.4609], ["O", 0.533, 0.2056, 0.538], ["O", 0.6538, 0.573, 0.8357], ["Ge", 0.0925, 0.592, 0.0224], ["O", 0.7866, 0.8915, 0.2927], ["O", 0.7677, 0.1292, 0.7343], ["O", 0.1588, 0.7612, 0.3173], ["O", 0.0262, 0.6171, 0.476], ["O", 0.4217, 0.004, 0.033], ["O", 0.9625, 0.0742, 0.6225], ["O", 0.9926, 0.8632, 0.7913], ["O", 0.6584, 0.711, 0.2638], ["Ge", 0.0904, 0.9589, 0.8166], ["Ge", 0.7273, 0.6653, 0.1472], ["Ge", 0.5447, 0.159, 0.2757], ["Ge", 0.7212, 0.6956, 0.8164], ["O", 0.4429, 0.7756, 0.0152], ["O", 0.224, 0.5866, 0.6248], ["Ge", 0.5894, 0.4815, 0.9197], ["Ge", 0.2053, 0.1477, 0.6993], ["O", 0.1952, 0.909, 0.899], ["Ge", 0.3286, 0.6581, 0.6938], ["O", 0.8188, 0.2858, 0.2786], ["Ge", 0.9017, 0.9675, 0.2897], ["O", 0.1035, 0.2732, 0.9994], ["O", 0.6587, 0.4194, 0.0192], ["O", 0.5163, 0.2859, 0.3278], ["Ge", 0.1, 0.7985, 0.1818], ["O", 0.4625, 0.065, 0.3411], ["O", 0.8583, 0.6777, 0.8503], ["Ge", 0.3167, 0.5201, 0.9095], ["O", 0.6784, 0.1133, 0.2959], ["O", 0.8059, 0.9783, 0.9618], ["O", 0.0333, 0.4476, 0.5973], ["O", 0.2221, 0.5321, 0.0134], ["O", 0.3184, 0.3948, 0.8474], ["O", 0.6144, 0.6346, 0.063], ["O", 0.4536, 0.5414, 0.969], ["Ge", 0.4957, 0.127, 0.0115], ["O", 0.0134, 0.8766, 0.283], ["O", 0.3642, 0.8737, 0.4151], ["O", 0.3945, 0.6329, 0.4354], ["Ge", 0.4753, 0.5629, 0.5226], ["Ge", 0.1448, 0.1518, 0.9451], ["Ge", 0.9859, 0.7224, 0.8137], ["O", 0.883, 0.0634, 0.1886], ["O", 0.4604, 0.4225, 0.5058], ["O", 0.9135, 0.2859, 0.7126], ["Tb", 0.7709, 0.14, 0.9135], ["O", 0.541, 0.3817, 0.8323], ["O", 0.2354, 0.8501, 0.1398], ["O", 0.6693, 0.8016, 0.8913], ["O", 0.9654, 0.8619, 0.494], ["Ge", 0.1111, 0.658, 0.5842]]}, "structure_after_r2scan": {"lattice_angstrom": [[12.464, -0.101, 0.368], [-0.101, 12.081, -0.202], [0.368, -0.202, 12.71]], "sites_fractional": [["O", 0.8238, 0.5744, 0.5732], ["O", 0.3861, 0.6183, 0.1776], ["O", 0.6158, 0.6019, 0.5018], ["Ge", 0.7347, 0.8688, 0.0074], ["Ge", 0.1802, 0.939, 0.0252], ["O", 0.3022, 0.1373, 0.6], ["O", 0.0433, 0.0867, 0.8834], ["Ge", 0.8048, 0.2935, 0.4548], ["Ge", 0.4305, 0.2915, 0.8445], ["O", 0.1846, 0.757, 0.4947], ["Ge", 0.0267, 0.3446, 0.6979], ["O", 0.7868, 0.5545, 0.1742], ["O", 0.0715, 0.669, 0.892], ["Ge", 0.0994, 0.8277, 0.4065], ["Ge", 0.6969, 0.8159, 0.3557], ["Ge", 0.9398, 0.5053, 0.5349], ["Tb", 0.8038, 0.4084, 0.0767], ["O", 0.45, 0.9876, 0.6063], ["Ge", 0.4841, 0.8921, 0.089], ["O", 0.6113, 0.1332, 0.9537], ["O", 0.76, 0.7694, 0.4638], ["O", 0.3064, 0.6338, 0.83], ["Ge", 0.4452, 0.127, 0.6246], ["Ge", 0.7851, 0.1652, 0.2244], ["O", 0.1194, 0.25, 0.6399], ["O", 0.593, 0.9044, 0.3979], ["O", 0.1535, 0.0106, 0.6982], ["Ge", 0.7234, 0.6701, 0.5561], ["O", 0.6884, 0.3679, 0.4881], ["O", 0.4053, 0.2308, 0.9662], ["O", 0.4493, 0.8598, 0.2238], ["O", 0.9175, 0.3806, 0.4682], ["O", 0.4505, 0.1874, 0.75], ["O", 0.2045, 0.0826, 0.0381], ["O", 0.0722, 0.67, 0.1254], ["Tb", 0.3398, 0.7131, 0.3183], ["Ge", 0.9907, 0.9833, 0.5054], ["O", 0.2352, 0.1841, 0.8256], ["O", 0.1326, 0.9676, 0.4614], ["O", 0.4476, 0.6155, 0.6555], ["O", 0.7717, 0.2338, 0.1103], ["Ge", 0.4727, 0.9364, 0.3444], ["O", 0.4999, 0.2083, 0.1504], ["O", 0.9237, 0.0425, 0.405], ["O", 0.9922, 0.4845, 0.0159], ["O", 0.0509, 0.8924, 0.071], ["Tb", 0.2903, 0.9236, 0.5711], ["Ge", 0.4671, 0.6472, 0.0712], ["O", 0.0775, 0.3863, 0.8183], ["O", 0.706, 0.7406, 0.6775], ["O", 0.6221, 0.9093, 0.0906], ["O", 0.7918, 0.7606, 0.0747], ["O", 0.8885, 0.3043, 0.9415], ["O", 0.0358, 0.7081, 0.6723], ["O", 0.2902, 0.7974, 0.6817], ["Ge", 0.0158, 0.3591, 0.9404], ["Ge", 0.8508, 0.1504, 0.6559], ["O", 0.7971, 0.1791, 0.5352], ["Ge", 0.5557, 0.3224, 0.4767], ["O", 0.5313, 0.1963, 0.5364], ["O", 0.6433, 0.5846, 0.8236], ["Ge", 0.0877, 0.5968, 0.0064], ["O", 0.7971, 0.8822, 0.2796], ["O", 0.7765, 0.105, 0.7608], ["O", 0.1647, 0.7589, 0.2946], ["O", 0.0427, 0.5891, 0.4772], ["O", 0.4259, 0.0116, 0.0474], ["O", 0.9564, 0.0526, 0.6224], ["O", 0.9822, 0.8693, 0.8117], ["O", 0.6451, 0.7176, 0.2681], ["Ge", 0.0882, 0.962, 0.8181], ["Ge", 0.7132, 0.6672, 0.1509], ["Ge", 0.5392, 0.1725, 0.2722], ["Ge", 0.7248, 0.7027, 0.8062], ["O", 0.4431, 0.7753, 0.0158], ["O", 0.226, 0.5789, 0.626], ["Ge", 0.5888, 0.4848, 0.9055], ["Ge", 0.1985, 0.1542, 0.6964], ["O", 0.1942, 0.9124, 0.888], ["Ge", 0.3201, 0.6624, 0.6958], ["O", 0.8208, 0.2654, 0.3197], ["Ge", 0.9085, 0.9674, 0.2864], ["O", 0.1069, 0.2807, 0.0054], ["O", 0.6686, 0.4266, 0.9906], ["O", 0.5382, 0.2985, 0.3421], ["Ge", 0.106, 0.8064, 0.1696], ["O", 0.4496, 0.0761, 0.3314], ["O", 0.8591, 0.6661, 0.8247], ["Ge", 0.3187, 0.5184, 0.9023], ["O", 0.6631, 0.1042, 0.2701], ["O", 0.8144, 0.9812, 0.9851], ["O", 0.012, 0.4727, 0.6444], ["O", 0.2131, 0.5293, 0.9987], ["O", 0.3254, 0.3894, 0.8395], ["O", 0.6054, 0.6321, 0.0692], ["O", 0.4507, 0.54, 0.9643], ["Ge", 0.4934, 0.1417, 0.0261], ["O", 0.024, 0.8822, 0.2764], ["O", 0.3652, 0.8739, 0.4134], ["O", 0.4026, 0.6195, 0.4348], ["Ge", 0.4803, 0.5669, 0.5265], ["Ge", 0.1527, 0.1606, 0.9413], ["Ge", 0.987, 0.7234, 0.8023], ["O", 0.8907, 0.0715, 0.1987], ["O", 0.4686, 0.4215, 0.5299], ["O", 0.9029, 0.2798, 0.7005], ["Tb", 0.7808, 0.1404, 0.9305], ["O", 0.5428, 0.3788, 0.8233], ["O", 0.2387, 0.8567, 0.1181], ["O", 0.6836, 0.8109, 0.8901], ["O", 0.9746, 0.8365, 0.4835], ["Ge", 0.1232, 0.6511, 0.5742]]}, "run_times": ["r²SCAN and HSE06 on the channel's crystal in our DFT code (4 atoms): 11 s on 16 vCPUs (Intel Xeon).", "melt, quench and vibrations of the glass with PET-MAD, 6 runs (112 atoms): 1,590 to 2,418 s each on 4 vCPUs (AMD EPYC, Intel Xeon).", "r²SCAN relaxation of the glass in our DFT code, 6 runs (112 atoms): 194 to 438 s each on 16 vCPUs (AMD EPYC, Intel Xeon).", "levels of the glass in our DFT code, once with HSE06 and twice with dielectric-dependent PBE0, 6 runs (112 atoms): 429 to 1,255 s each on 16 vCPUs (AMD EPYC, Intel Xeon).", "melt and quench of the insulator on the channel with PET-MAD, 10 runs (295 atoms): 761 to 1,491 s each on 16 vCPUs (AMD EPYC, Intel Xeon).", "r²SCAN relaxation of the stack in our DFT code, 10 runs (385 atoms): 508 to 1,031 s each on 16 vCPUs (AMD EPYC, Intel Xeon)."]}